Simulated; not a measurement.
{"property": "formation energy and charge levels of a defect in a 2D semiconductor or insulator", "host": "monolayer MoS₂ (2H) under 2% biaxial tension", "formula": "MoS2", "defect": "an adatom of Hf", "symbol": "Hf_ad", "series": ["Adatoms on monolayer MoS₂ under 2% biaxial tension, with what is put in changing", "Hf_ad in monolayer MoS₂, with the biaxial strain changing"], "method": "Plane-wave PAW DFT in our DFT code, on a free-standing monolayer that repeats only in its plane, with no symmetry and no vibrations. r²SCAN+rVV10 made 122 rough relaxations in a cell of 48 sites at one k-point, from different sites, remade bonds, random moves and net spins, and from the lowest neutral shapes among 120 relaxations in a learned potential. The search had no starts from the learned potential PET-MAD. In 3,051 other cases its starts gave a neutral form over 0.1 eV (4% of a typical gap) below the other first starts' in 1.0%, and such a form of another defect in 2.4%. That test covered only neutral states. r²SCAN+rVV10 relaxed the lowest few at each charge in the main cell of 108 sites at Γ, and HSE06, which has no dispersion here, relaxed the lowest few of those, and each charge's shape at the next. r²SCAN+rVV10 also tried HSE06's lowest. rev-vdW-DF2 relaxed only r²SCAN+rVV10's lowest, or failing that HSE06's. Each of these three functionals has its own lattice, which is strained and held. Forces were brought under 0.025 eV/Å. The charges from −2 to +2 were tried. The screened hybrid is a single point on HSE06's structure. It is r²SCAN with a share of exact exchange that follows the sheet's calculated screening, from 6% at short range to 100% at long range. Spin–orbit coupling is only in the values that name it, which are single points with any moment along the normal. Each listed charge's lowest state in the main cell was tested by our DFT code's search for lower electronic states. A charged cell is corrected to a lone defect by our own form of the dielectric-slab correction (after Komsa and others, Phys. Rev. X 4, 031044), with r²SCAN+rVV10's static polarisabilities and the far atoms' potentials.", "lab_check_and_known_error": "This kind missed its lab check for levels, sites and ionisation energies, and passed it for the type of doping. The levels were measured by tunnelling in Mo and W dichalcogenides on substrates, while these sheets are free, and are themselves uncertain by 0.1 to 0.35 eV. With spin–orbit shifts added, HSE06's one-electron levels missed 21 measured depths by 0.30 eV on average (14% of the gap, against a mark of 10%), mostly by being shallower, and ordered 87% of clearly different pairs rightly. Its charge transition levels missed 12 by 0.29 eV (15%), the screened hybrid's by 0.27 (14%), and both ordered only 55% rightly. HSE06 had the measured type of doping in 24 of 26 cases, and the site, shape or spin in 10 of 14, some of them measured on thicker crystals, and two hosts' ionisation energies missed by 3% on average. Before doubtful measurements were set aside those were 25 of 29, 10 of 15 and, for three hosts, 6%. No formation energy was checked against a measurement. In r²SCAN+rVV10, and mostly in Mo and W dichalcogenides, a cell about twice as large moved formation energies and levels by 0.02 eV on average (under 1% of the mean energy or gap), though a shallow carrier's can move by 0.2. In that functional VASP repeated 49 formation energies to 0.02 eV on average (0.7% of their mean size), and 99 levels to under 0.01 eV (0.3% of the gap). In 59 cases from across this kind, a search with three times the starts found an HSE06 state that was over 0.1 eV lower (4% of a typical gap) at 10 of 195 charges, by up to 0.85 eV, though at none in a Mo or W dichalcogenide.", "definitions": "A defect counts as named while its guests stay near their sites and no other atom leaves its own by most of a bond. Other defects of the same atoms, such as swaps, weren't searched in full. Charge transition levels are thermodynamic, between the lowest shapes and spins found at each charge, and include the weakly screened energy of charging a sheet in vacuum. Of the band gaps, only the screened hybrid's and G₀W₀'s have that energy too, so a level just beyond another method's edge (a negative depth) can be inside a free sheet's gap. The screened hybrid's depths can be a few tenths of an eV too large, as its gap is mostly wider than G₀W₀'s and lacks spin–orbit coupling. A substrate or a dielectric would narrow the gap, and make donors and acceptors shallower. A carrier spreads over the cell if its mean weight on the outer half of the atoms is over 60% of that on all. A charge that is only such a carrier isn't counted, and a method that doesn't hold a charge has no value for its levels. A defect that is positive at mid-gap acts as a donor, and one that is negative as an acceptor, while a neutral one may still be a deep trap. There two charges are given where a level lies within 0.1 eV, and a neutral defect's spread carrier counts as given up. The screening length is 2π times the in-plane polarisability. One-electron levels are Kohn–Sham eigenvalues above that method's valence band, aligned by the far atoms with no charge correction. They're among the ten bands on either side of the last filled one, less those that spread over the cell. Without spin or spin–orbit coupling each holds two electrons. HSE06's solid reservoirs have r²SCAN+rVV10's cells, which are scaled to its own minimum unless they hold layers, chains or molecules. In a limit that is rich in one of the host's elements, the monolayer sets the other's, and no further compound is considered. A method in which the monolayer is unstable against its elements has no such limits. Heights count from the bent sheet, and nearest atoms are in Å from the defect's middle, with z along the normal. Moments are Hirshfeld's. A small v is a vacancy.", "notes": ["In HSE06 the level to the charge +2 lies well inside the valence band, and isn't listed.", "At the charge -1, r²SCAN+rVV10 didn't hold a further electron at the defect, though a run held it with the same atoms as another defect.", "In r²SCAN+rVV10 the level to the charge -2 lies well inside the conduction band, and isn't listed.", "In HSE06 the charge +1 is stable over less than 0.15 eV, which is within the method's error."], "host_values": {"lattice_constants_Å": {"HSE06": [3.213], "r²SCAN+rVV10": [3.236], "rev-vdW-DF2": [3.233]}, "bonds_in_HSE06_Å": {"Mo–S": [2.4]}, "band_gap_eV": {"HSE06": 1.75, "screened hybrid": 2.24, "r²SCAN+rVV10": 1.29, "rev-vdW-DF2": 1.31, "r²SCAN+rVV10 with spin–orbit coupling": 1.29}, "valence_band_from_the_vacuum_eV": {"HSE06": -6.28, "screened hybrid": -6.51, "r²SCAN+rVV10": -6.02, "rev-vdW-DF2": -6.06, "r²SCAN+rVV10 with spin–orbit coupling": -6.01}, "static_screening_length_in_r²SCAN+rVV10_Å": 43.9, "formation_energy_eV_per_formula_unit": {"HSE06": -2.88, "r²SCAN+rVV10": -2.74, "rev-vdW-DF2": -2.64}}, "formation_energy_when_neutral_eV": {"caution": "Some of these results are doubtful; see the notes after them.", "from hcp Hf": {"HSE06": 1.9, "r²SCAN+rVV10": 1.94, "rev-vdW-DF2": 1.94}, "notes_on_the_results": {"caution": ["In HSE06 the neutral adatom has moved one of the sheet's atoms 1.9 Å off its site, so this isn't a plain adatom's value."]}}, "energy_released_as_the_free_neutral_atom_joins_the_sheet_eV": {"HSE06": 4.21, "r²SCAN+rVV10": 4.75, "rev-vdW-DF2": 4.54}, "charge_with_the_Fermi_level_at_mid_gap": {"HSE06": "0", "screened hybrid": "0", "rev-vdW-DF2": "0"}, "charges_stable_within_the_gap": {"HSE06": [1, 0], "screened hybrid": [1, 0]}, "charge_transition_levels": [{"transition": "(+1/0)", "caution": "Some of these results are doubtful; see the notes after them.", "from_the_vacuum_eV": {"HSE06": -6.18, "screened hybrid": -6.14, "r²SCAN+rVV10": -6.16, "rev-vdW-DF2": -6.22, "r²SCAN+rVV10 with spin–orbit coupling": -6.16}, "above_the_valence_band_eV": {"HSE06": 0.1, "screened hybrid": 0.37, "r²SCAN+rVV10": -0.14, "rev-vdW-DF2": -0.16, "r²SCAN+rVV10 with spin–orbit coupling": -0.15}, "below_the_conduction_band_eV": {"HSE06": 1.65, "screened hybrid": 1.87, "r²SCAN+rVV10": 1.44, "rev-vdW-DF2": 1.47, "r²SCAN+rVV10 with spin–orbit coupling": 1.44}, "notes_on_the_results": {"caution": ["In HSE06 the neutral adatom has moved one of the sheet's atoms 1.9 Å off its site, so this isn't a plain adatom's value."]}}], "agreement_of_the_methods": "HSE06, r²SCAN+rVV10 and rev-vdW-DF2 agree on the sign of the formation energy from the elements, and span 0.04 eV, or 2% of the largest. HSE06, screened hybrid and rev-vdW-DF2 agree on its charge at mid-gap. From the vacuum, the 4 functionals' (+1/0) levels span 0.08 eV, or 5% of HSE06's gap.", "states": [{"charge": 1, "method": "HSE06", "net_spin_μB": 1, "structure": "One S lies 1.50 Å outwards and 1.07 Å sideways from a site of S, with 1 Hf at 2.24 Å and 1 Mo at 2.93 Å. From it, that site's other neighbours are 2 Mo at 4.06 Å. One Hf lies 0.74 Å outwards and 1.03 Å sideways from a site of S, with 3 S at 2.24 and 2.54 (×2) Å and 4 Mo at 2.84 (×2), 3.53 and 3.55 Å.", "largest_moments_μB": ["Mo 0.38", "Mo 0.38", "Hf 0.19", "Mo -0.08"], "Bader_charges_e": ["S -0.84", "Hf +1.77"], "one_electron_levels_in_the_gap_eV": {"HSE06": ["0.83: down, empty, 55% on Mo, 24% on S, 21% on Hf"], "r²SCAN+rVV10 with spin–orbit coupling": ["0.33: empty"]}, "charge_correction_eV": 0.82, "nearest_atoms": ["S -0.91 0.53 3.10", "Hf 0.90 -0.52 2.32", "Mo -1.59 0.92 0.27", "Mo 1.67 0.91 -0.01", "Mo 0.05 -1.90 -0.01", "S 3.28 -0.01 1.58", "S 1.65 -2.84 1.58", "S -1.63 2.90 1.62", "S -3.33 -0.04 1.62", "S -0.04 0.02 -1.38", "S 1.62 2.75 1.55", "S -1.57 -2.78 1.55", "Mo 3.24 -1.87 0.02"]}, {"charge": 0, "method": "HSE06", "net_spin_μB": 0, "structure": "One S lies 1.47 Å outwards and 1.13 Å sideways from a site of S, with 1 Hf at 2.26 Å and 1 Mo at 2.86 Å. From it, that site's other neighbours are 2 Mo at 4.12 Å. One Hf lies 0.58 Å outwards and 0.93 Å sideways from a site of S, with 3 S at 2.26 and 2.56 (×2) Å and 4 Mo at 2.76 (×2), 3.33 and 3.54 Å.", "Bader_charges_e": ["S -0.87", "Hf +1.73"], "one_electron_levels_in_the_gap_eV": {"HSE06": ["0.11: filled, 57% on Mo, 24% on S, 18% on Hf"], "r²SCAN+rVV10 with spin–orbit coupling": ["0.12 (×2): filled"]}, "nearest_atoms": ["S -0.92 0.53 3.08", "Hf 0.86 -0.50 2.16", "Mo -1.54 0.89 0.30", "Mo 1.75 0.92 -0.04", "Mo 0.08 -1.97 -0.04", "S 3.32 -0.04 1.57", "S 1.69 -2.85 1.57", "S -3.29 -0.08 1.62", "S -1.57 2.89 1.62", "S 0.00 0.00 -1.35", "S 1.68 2.74 1.55", "S -1.53 -2.82 1.55", "Mo 3.30 -1.90 0.01"]}], "lowest_neutral_shapes_of_the_search": [{"method": "r²SCAN+rVV10, roughly, in the small cell", "above_the_lowest_eV": 0.0, "net_spin_μB": 0, "structure": "One S lies 1.50 Å outwards and 1.10 Å sideways from a site of S, with 1 Hf at 2.26 Å and 1 Mo at 2.92 Å. From it, that site's other neighbours are 2 Mo at 4.14 Å. One Hf lies 0.57 Å outwards and 0.94 Å sideways from a site of S, with 3 S at 2.26 and 2.56 (×2) Å and 4 Mo at 2.76 (×2), 3.34 and 3.54 Å."}, {"method": "r²SCAN+rVV10, roughly, in the small cell", "above_the_lowest_eV": 1.18, "net_spin_μB": 0, "structure": "One Hf lies 0.48 Å beyond the sheet's outer plane of atoms, in a hollow, with 4 S at 2.36 (×2), 2.45 and 3.28 Å and 5 Mo at 2.50, 3.41 (×2) and 3.82 (×2) Å. Of the host's atoms, these have drawn apart: Mo–S from 2.42 to 3.62 Å and Mo–S from 2.42 to 3.63 Å."}, {"method": "r²SCAN+rVV10, roughly, in the small cell", "above_the_lowest_eV": 1.23, "net_spin_μB": 0, "structure": "One S lies 1.20 Å outwards and 1.02 Å sideways from a site of S, with 1 Hf at 2.30 Å and 1 Mo at 2.67 Å. From it, that site's other neighbours are 2 Mo at 4.04 and 4.52 Å. One Hf lies 0.07 Å outwards and 1.01 Å sideways from a site of S, with 5 S at 2.30, 2.46, 2.53, 2.64 and 3.00 Å and 4 Mo at 2.79 (×2), 3.23 and 3.39 Å. Of the host's atoms, these have drawn together: Mo–Mo from 3.24 to 2.77 Å and Mo–Mo from 3.24 to 2.79 Å."}, {"method": "r²SCAN+rVV10, roughly, in the small cell", "above_the_lowest_eV": 1.38, "net_spin_μB": 2, "structure": "One Hf lies 0.97 Å beyond the sheet's outer plane of atoms, in a hollow, with 3 S at 2.30 and 2.41 (×2) Å and 3 Mo at 2.66 and 3.85 (×2) Å. Of the host's atoms, these have drawn apart: Mo–S from 2.42 to 3.58 Å."}], "run_times": ["r²SCAN+rVV10 single point in our DFT code (48 atoms): 21 s on 4 vCPUs (Intel Xeon).", "r²SCAN+rVV10 rough relaxations of the search, up to eight in turn, in our DFT code, 27 runs (49 atoms): 79 to 5,084 s each on 4 vCPUs (AMD EPYC 9755).", "relaxations with a learned potential, and not DFT (49 atoms): 8 s on one shared H100.", "r²SCAN+rVV10 single point in our DFT code, 5 runs (108 to 109 atoms): 36 to 196 s each on 16 vCPUs (AMD EPYC 9755, Intel Xeon).", "r²SCAN+rVV10 relaxation in our DFT code, 10 runs (109 atoms): 107 to 988 s each on 16 vCPUs (AMD EPYC 9755).", "HSE06 single point in our DFT code (108 atoms): 9 s on one H200.", "HSE06 relaxation in our DFT code, 9 runs (109 atoms): 12 to 30 s each on one H100.", "HSE06 search for a lower electronic state in our DFT code, 4 runs (109 atoms): 32 to 50 s each on one H100.", "r²SCAN+rVV10 search for a lower electronic state in our DFT code, 4 runs (109 atoms): 441 to 656 s each on 16 vCPUs (AMD EPYC 9755).", "screened hybrid single point in our DFT code (108 atoms): 485 s on 16 vCPUs (AMD EPYC).", "screened hybrid single point with a search for a lower electronic state in our DFT code, 3 runs (109 atoms): 37 to 71 s each on one H100.", "rev-vdW-DF2 single point in our DFT code (108 atoms): 69 s on 16 vCPUs (Intel Xeon).", "rev-vdW-DF2 relaxation with a search for a lower electronic state in our DFT code, 3 runs (109 atoms): 145 to 315 s each on 16 vCPUs (AMD EPYC 9755).", "r²SCAN+rVV10 spin–orbit single point in our DFT code (108 atoms): 188 s on 32 vCPUs (Intel Xeon).", "r²SCAN+rVV10 spin–orbit single point with a search for a lower electronic state in our DFT code, 3 runs (109 atoms): 21 to 50 s each on one H100."]}